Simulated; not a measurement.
{"formula": "Sb2Te2S", "space_group": "R-3m", "property": "point defect", "of": {"defect": "Ni on Sb's site"}, "method": {"name": "DD-RSH-CAM supercell at one k-point, with the atoms held where r²SCAN+rVV10 left them after a search in PBEsol, and corrected for its size", "program": "VASP 6.6.1, with our DFT code for the band gap and the permittivities, and pydefect 0.10.1 for the correction", "known_error": "Only four levels of V to Ni in semiconductors were checked, which were 0.5 eV from measured ones on average and up to 1.2."}, "notes": ["Those differ slightly, which adds to the error of any difference between the runs, and can by itself fail a check.", "Where Ni has a partly filled d or f shell, its levels are less sure, since its structures and spins are r²SCAN's, and a hybrid too can misplace such a shell.", "Only the nearest neighbours are listed, so longer bonds may be left out.", "The remaining notes are on the crystal's structure and ground state.", "Without spin–orbit coupling, a narrow gap in r²SCAN+rVV10 of a compound of Sb, Te, Hg or Tl can be too wide as well as too narrow.", "With spin–orbit coupling a gap in r²SCAN+rVV10 is usually too narrow, so it needn't be nearer the real one than the gap without."], "caution": "Some of these results are doubtful; see the notes after them.", "structure": {"cell": {"a": 4.156, "c": 30.055}, "sites": [["Sb", "6c", 0, 0, 0.3887], ["Te", "6c", 0, 0, 0.2199], ["S", "3a", 0, 0, 0]], "relaxed_in": "r²SCAN+rVV10", "starting_structure": "a calculated one from the Alexandria database"}, "values": {"host_band_gap_eV": 0.31, "stable_charges": [0, -1], "further_charges_may_be_stable": true, "transition_levels": [{"charges": "0/-1", "above_valence_band_eV": null, "below_conduction_band_eV": null}]}, "ground_state": {"method": "r²SCAN+rVV10", "program": "our DFT code", "energy_above_hull_meV_per_atom": 2, "magnetic_order": "none"}, "notes_on_the_results": {"notes": ["Charges from +1 to −3 were calculated, in a supercell of 50 atoms whose images lie 11.0 Å apart. There, at one mean-value k-point, away from Γ, VASP relaxed 26 defect structures with PBEsol, and then, with r²SCAN+rVV10, the best at each charge that the defect held. A relaxation stops, often at its first step in the second functional, once it is predicted to gain under 4 meV more in the first or 8 meV in the second, and that gain is counted. One that runs out of steps may have up to 50 meV left. The size correction (after Kumagai and Oba) uses a static permittivity of 17 to 156 by axis, from our DFT code's perturbation theory with r²SCAN. That functional gives this crystal a direct gap of only 0.30 eV, so the permittivity is a rough one, from a coarse k-mesh that avoids the points of high symmetry.", "VASP then ran DD-RSH-CAM on five of the defect's structures and on the perfect cell, with the atoms held. Those are the states that were stable in r²SCAN or might become so, and the hybrid hasn't tested any other charge. The valence-band top is the perfect cell's highest level, moved by r²SCAN's step from its k-point to the true top, and the gap of 0.3 eV is DD-RSH-CAM's by our DFT code. Spin–orbit coupling is left out, and may narrow that gap by up to a few tenths of an eV. DD-RSH-CAM's share of exact exchange falls from 100% at short range to 4% at long range, which is the inverse of the crystal's electronic permittivity, and is half way between at 0.4 Å.", "As the Fermi level rises through the gap, the defect's charge goes from 0 to −1. (0/−1) isn't settled: at a charge of 0, a further hole may well be held like the one before it, but this method can't show by how much. It isn't known whether the defect can turn positive.", "Counting from the valence-band top, the study from r²SCAN+rVV10's energies, in HSE06's gap of 0.5 eV, has (0/−1) not settled.", "At a charge of −1, with two unpaired electrons and 92% of the atoms' spin on one Ni, it has 3 S at 2.42 to 2.99 Å and 3 Te at 2.75 to 2.79 Å, where Sb had 3 S at 2.92 Å and 3 Te at 2.97 Å.", "In DD-RSH-CAM some of the charge is in a band at a charge of +1, 0 and −2, so those are left out.", "These further numbers aren't settled. A state at a charge of 0 isn't counted, since some of the charge is in a band. If it is counted, then by DD-RSH-CAM's own states, at +1, 0, −1, −2 and −3, (0/−1) lies 0.87 eV inside the valence band. The energy of so spread a hole depends on the cell. At its one k-point, the perfect crystal's highest filled level lies 0.37 eV below the valence-band top, and the hole gains up to 0.07 eV by exchange with itself."]}, "run_times": {"this_property": ["Our DFT code, r²SCAN DFPT permittivity and Born charges with their ground state (5 atoms, 338 k-points, further k-points of its own for the field's response): 46 s on 16 vCPUs (AMD EPYC).", "Our DFT code, RPA@r²SCAN dielectric matrix at one q-point with its ground state (5 atoms, 4 k-points, 1,345 empty bands, 150 eV screening cutoff): 11 s on 16 vCPUs (AMD EPYC).", "Our DFT code, DD-RSH-CAM single point (5 atoms, 100 k-points): 28 s on 16 vCPUs (AMD EPYC).", "Our DFT code, DD-RSH-CAM's screened stand-in single point with band energies, 4 runs (5 atoms, 100 k-points): from 42 s (bands at 3 k-points) to 53 s (bands at 4 k-points) on 16 vCPUs (AMD EPYC), summing to 3.2 min.", "Our DFT code, r²SCAN single point, 2 runs (5 atoms): 6 s (100 k-points) and 8 s (338 k-points) on 4 vCPUs (AMD EPYC).", "Our DFT code, r²SCAN single point with band energies, 4 runs (5 atoms): from 4 s (121 k-points, bands at 4 k-points) to 7 s (169 k-points, bands at 88 k-points) on 4 vCPUs (AMD EPYC), summing to 23 s.", "Our DFT code, HSE06 single point with band energies (5 atoms, 100 k-points, bands at 4 k-points): 38 s on 16 vCPUs (AMD EPYC).", "Our DFT code, r²SCAN DFPT permittivity and Born charges with their ground state (5 atoms, 64 k-points): 3.6 min on 4 vCPUs (AMD EPYC).", "Our DFT code, r²SCAN DFPT Γ-point phonons with their ground state (5 atoms, 64 k-points): 7.0 min on 4 vCPUs (AMD EPYC).", "pydefect, finite-size charge corrections, 31 runs: 2 to 5 s each on 4 vCPUs, summing to 92 s.", "Its runs, timed or not, include those on the perfect crystal, and the semilocal search for the defect's structures."]}}